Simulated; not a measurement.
{"formula": "RuPd3Pt12", "space_group": "P4/mmm", "property": "Bader charges", "method": {"name": "r²SCAN, with Bader's analysis of the density", "program": "our DFT code", "known_error": "In our tests on over 100 crystals, our DFT code's and VASP's mean charges of an element differed by 0.01 e in the median, and by about 0.3 e at most, in perchlorates, where our DFT code's match a calculation with all the electrons."}, "notes": ["Sites are numbered by element in the order of the structure's list, and are given only where an element's atoms differ by 0.05 e or more.", "A Bader charge is not an oxidation state: in a salt it's usually smaller, and in an alloy it also counts how the atoms share the space.", "Our own script averages the atoms' charges, and gives any maximum of the density on a bond between two like atoms of a non-metal or metalloid to those atoms.", "Electrons between the atoms, as in an electride, count as an atom's unless the density has a maximum there.", "The values leave out spin–orbit coupling.", "The remaining notes are on the crystal's structure and ground state.", "The magnetic orders were compared without spin–orbit coupling, which is strong on Ru, and can change which is lowest.", "r²SCAN can give a metal moments that are too large, or that the real one lacks, and can choose the wrong order."], "values": {"mean_charges_e": {"Ru": 0.59, "Pd": 0.18, "Pt": -0.09}, "charges_of_unlike_sites_e": {"Pt1": -0.15, "Pt2": -0.06, "Pt3": -0.08, "Pt4": -0.12, "Pt5": -0.07}, "mean_basin_volumes_Å3": {"Ru": 13.0, "Pd": 13.5, "Pt": 15.7}}, "structure": {"cell": {"a": 3.925, "c": 15.714}, "sites": [["Ru", "1a", 0, 0, 0], ["Pd", "1b", 0, 0, 0.5], ["Pd", "2g", 0, 0, 0.2488], ["Pt", "1c", 0.5, 0.5, 0], ["Pt", "1d", 0.5, 0.5, 0.5], ["Pt", "2h", 0.5, 0.5, 0.2495], ["Pt", "4i", 0, 0.5, 0.1226], ["Pt", "4i", 0, 0.5, 0.3749]], "relaxed_in": "r²SCAN", "starting_structure": "a calculated one from the Alexandria database"}, "ground_state": {"method": "r²SCAN", "program": "our DFT code", "energy_above_hull_meV_per_atom": 9, "magnetic_order": "ferromagnetic"}, "run_times": {"this_property": ["Our DFT code, r²SCAN single point with Bader charges (16 atoms, 1,152 k-points, spin-polarised): 75 s on 16 vCPUs (AMD EPYC)."]}}